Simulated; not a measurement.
{"material": "MoS₂ on HfSe₂", "family": "stacked monolayers of transition-metal dichalcogenides", "design": {"first": "HfSe2", "second": "MoS2"}, "what": "The band offsets of one monolayer on another. The barrier for an electron is the second sheet's conduction edge less the first's, and for a hole the first's valence edge less the second's. Where a sheet's two faces are of different elements, the one named last faces the other sheet. A polar sheet's free structure may be given either way up. No sheet's stability was tested. Structures are Cartesian, in Å.", "method": "Each free sheet is relaxed in r²SCAN+rVV10 within its structure type, after a rough relaxation in PBEsol. Its band edges against the vacuum are HSE06's, with r²SCAN's shift by spin–orbit coupling. A slightly strained common cell, relaxed in r²SCAN+rVV10, adds the dipole that joining makes. It stands for a twisted or incommensurate stack, on which the spacing and binding depend. The sheets' mixing of states and screening of each other are left out, as are excitons, and an alloy is one ordered cell. All is in VASP, without spin polarisation.", "check_against_measurements": {"summary": "Five measured barriers for electrons, all between dichalcogenides of Mo, W or Pt, were missed by 0.07 eV on average, and the difference between two that share a sheet by 0.13 eV, against 0.29 for predicting no change. Three are differences of excitons' energies that neglect their binding, so are probably too small (Baranowski 2017, Catanzaro 2023, Zhao 2024), one is converted from a valence offset (Li 2021, with Goryca 2019's gaps), and the only one from tunnelling spectra was missed by 0.26 eV (Zhang 2025). No polar sheet, no sheet of Zr, Hf or Pd, and no gap or binding energy was checked.", "properties": {"barrier for electrons": {"bar": "missed, with only five measured junctions and four independent changes, where it asks for six of each (their error in a change was 0.13 eV, against 0.29 for predicting none)", "least_change_taken_as_resolved": "0.3 eV"}}, "failed": {"barrier for holes": "an error in a change of 1.12 eV, against a bar of 0.35 and 1.07 for predicting no change, mostly through three doubtful measurements among nine"}}, "first": {"name": "HfSe2", "formula": "HfSe2", "structure_type": "octahedra, like CdI₂", "edges_against_the_facing_vacuum_eV": {"r2SCAN": {"valence": -5.887, "conduction": -4.928}, "HSE06": {"valence": -6.115, "conduction": -4.794}, "HSE06_with_spin_orbit_shift": {"valence": -5.924, "conduction": -4.792}}, "edges_in_this_cell's_zone": ["Γ", "M"], "gap_eV": 1.132, "least_direct_gap_eV": 2.052, "vacuum_rise_from_far_to_facing_side_eV": -0.0, "before_relaxing": {"symbols": ["Se", "Hf", "Se"], "cell": [[3.861, 0.0, 0.0], [-1.9305, 3.343724, 0.0], [0.0, 0.0, 17.046895]], "positions": [[-0.0, 2.229149, 7.0], [0.0, 0.0, 8.523448], [1.9305, 1.114575, 10.046895]]}, "relaxed": {"symbols": ["Se", "Hf", "Se"], "cell": [[3.752469, 0.0, 0.0], [-1.876235, 3.249734, 0.0], [0.0, 0.0, 17.114778]], "positions": [[-0.0, 2.166489, 7.0], [-0.0, 0.0, 8.557389], [1.876235, 1.083245, 10.114778]]}}, "second": {"name": "MoS2", "formula": "MoS2", "structure_type": "trigonal prisms, like MoS₂", "edges_against_the_facing_vacuum_eV": {"r2SCAN": {"valence": -6.111, "conduction": -4.344}, "HSE06": {"valence": -6.361, "conduction": -4.207}, "HSE06_with_spin_orbit_shift": {"valence": -6.286, "conduction": -4.212}}, "edges_in_this_cell's_zone": ["K", "K"], "gap_eV": 2.074, "least_direct_gap_eV": 2.074, "vacuum_rise_from_far_to_facing_side_eV": 0.0, "before_relaxing": {"symbols": ["S", "Mo", "S"], "cell": [[3.1571, 0.0, 0.0], [-1.57855, 2.734129, 0.0], [0.0, 0.0, 17.153204]], "positions": [[-0.0, 1.822753, 7.0], [0.0, 0.0, 8.576602], [-0.0, 1.822753, 10.153204]]}, "relaxed": {"symbols": ["S", "Mo", "S"], "cell": [[3.174149, 0.0, 0.0], [-1.587075, 2.748894, 0.0], [0.0, 0.0, 17.111484]], "positions": [[-0.0, 1.832596, 7.0], [-0.0, 0.0, 8.555742], [-0.0, 1.832596, 10.111484]]}}, "alignment": "type I, with both carriers lowest in HfSe₂", "barriers_from_first_into_second_eV": {"electron": 0.578, "hole": 0.364}, "stack": {"principal_strains": [[-0.0116, -0.0116], [0.012, 0.012]], "spacing_A": 3.359, "rigid_binding_meV_per_A2": 15.73, "rise_of_second_sheet_by_the_dipole_eV": -0.002, "before_relaxing": {"symbols": ["Se", "Hf", "Se", "Se", "Hf", "Se", "Se", "Hf", "Se", "S", "Mo", "S", "S", "Mo", "S", "S", "Mo", "S", "S", "Mo", "S"], "cell": [[6.424328, 0.0, 0.0], [-3.212164, 5.56363, 0.0], [0.0, 0.0, 23.565262]], "positions": [[2.141443, 3.709087, 7.0], [0.0, 3.709087, 8.557389], [1.070722, 1.854543, 10.114778], [2.141442, -0.0, 7.0], [0.0, 0.0, 8.557389], [-2.141442, 3.709086, 10.114778], [-1.070722, 1.854543, 7.0], [3.212164, 1.854543, 8.557389], [4.282886, -1e-06, 10.114778], [0.31, 2.024543, 16.565262], [-1.296082, 2.951815, 15.00952], [0.31, 2.024543, 13.453778], [3.522164, 2.024543, 16.565262], [1.916082, 2.951815, 15.00952], [3.522164, 2.024543, 13.453778], [-1.296082, 4.806358, 16.565262], [0.31, 0.17, 15.00952], [-1.296082, 4.806358, 13.453778], [1.916082, 4.806358, 16.565262], [3.522164, 0.17, 15.00952], [1.916082, 4.806358, 13.453778]]}, "relaxed": {"symbols": ["Se", "Hf", "Se", "Se", "Hf", "Se", "Se", "Hf", "Se", "S", "Mo", "S", "S", "Mo", "S", "S", "Mo", "S", "S", "Mo", "S"], "cell": [[6.424328, 0.0, 0.0], [-3.212164, 5.56363, 0.0], [0.0, 0.0, 23.596025]], "positions": [[2.14199, 3.710798, 7.000519], [0.000217, 3.70966, 8.577041], [1.075777, 1.85365, 10.145559], [2.141806, -0.00164, 7.0], [0.000485, -9e-05, 8.578075], [-2.142375, 3.707717, 10.152069], [5.354632, 1.855303, 7.000858], [3.212547, 1.854472, 8.573726], [1.067572, 5.56614, 10.150088], [0.310025, 2.024949, 16.596025], [-1.298264, 2.953201, 15.052054], [0.303033, 2.025398, 13.514432], [3.522728, 2.024649, 16.595093], [1.915817, 2.950484, 15.052194], [3.51994, 2.022488, 13.503861], [-1.295045, 4.807213, 16.595198], [0.310296, 0.169844, 15.052188], [-1.2946, 4.809288, 13.50637], [1.917244, 4.80621, 16.59547], [3.5235, 0.16992, 15.051287], [1.917824, 4.802099, 13.509682]]}}, "run_times": ["r²SCAN+rVV10 relaxation of a free sheet in VASP, on 9×9 k-points (3 atoms): 416 s on 16 vCPUs (AMD EPYC).", "r²SCAN and HSE06 bands of a free sheet in VASP, on 12×12 k-points (3 atoms): 106 s on 16 vCPUs (Intel Xeon).", "r²SCAN bands of a free sheet with spin–orbit coupling in VASP, on 24×24 k-points (3 atoms): 241 s on 16 vCPUs (AMD EPYC).", "r²SCAN+rVV10 relaxation of a free sheet in VASP, on 10×10 k-points (3 atoms): 214 s on 16 vCPUs (AMD EPYC).", "r²SCAN and HSE06 bands of a free sheet in VASP, on 18×18 k-points (3 atoms): 207 s on 16 vCPUs (AMD EPYC).", "r²SCAN bands of a free sheet with spin–orbit coupling in VASP, on 36×36 k-points (3 atoms): 238 s on 16 vCPUs (AMD EPYC).", "r²SCAN+rVV10 search for the stack's spacing in VASP, on 4×4 k-points (21 atoms): 436 s on 16 vCPUs (AMD EPYC).", "r²SCAN+rVV10 relaxation of the stack in VASP, on 4×4 k-points (21 atoms): 966 s on 16 vCPUs (AMD EPYC).", "r²SCAN+rVV10 energy and dipole of the stack in VASP, on 4×4 k-points (21 atoms): 482 s on 16 vCPUs (AMD EPYC).", "r²SCAN+rVV10 energy and dipole of the stack's lower sheet in VASP, on 4×4 k-points (9 atoms): 156 s on 16 vCPUs (Intel Xeon).", "r²SCAN+rVV10 energy and dipole of the stack's upper sheet in VASP, on 4×4 k-points (12 atoms): 295 s on 16 vCPUs (AMD EPYC)."]}